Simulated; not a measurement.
{"formula": "VMo2Cr", "space_group": "F-43m", "property": "optical response and colour of a metal", "method": {"name": "r²SCAN", "program": "dft", "known_error": "In our tests on 21 metals, its reflectance near 633 nm missed the measured one by 4 percentage points in the median, but by 19 to 28 in copper, TiN and AuAl₂, and in an earlier test by 38 in VN."}, "notes": ["The spectrum is that of independent particles, without local fields or spin–orbit coupling. The free electrons' damping isn't calculated, but taken as 0.1 eV. The transitions between bands are smeared by 0.1 eV, and their lifetimes, which would smooth peaks and dips, are left out.", "A reflectance is a flat surface's at normal incidence, and the colour is that of its mirror reflection in daylight. They and ε are means over polarisations. The film is free-standing and has that mean ε, and the sunlight is AM1.5G. The sphere is far smaller than the wavelength, and a value for a range is a mean over photon energy. The dip is the lowest clear local minimum from 390 to 750 nm, and its place is only rough.", "These are the figures of the magnetic order that is given, and can change much with that order. The plasma energy and colour can be far off if the moments are false.", "The lowest plasmon is taken as the first energy at which ε₁ rises through zero with an ε₂ under 2, or under 5 if that zero is sharp. The strongest peak of energy loss can lie far higher. Over 8 eV ε₁ often grazes zero, so the plasmon can be many eV wide, and another zero could have counted. Its energy hasn't been tested against measurement.", "The remaining notes are on the crystal's structure and ground state.", "r²SCAN puts the magnetic metals Cr, Fe and Co too low in energy beside many of their compounds, so one that has been made can seem unstable, most of all where that element is among its competing phases.", "r²SCAN can give a metal moments that are too large, or that the real one lacks, and can choose the wrong order."], "values": {"unscreened_plasma_energy_of_free_electrons_eV": 5.67, "lowest_plasmon_eV": 10.88, "interband_onset_eV": null, "reflectance_percent": {"450 nm": 59, "550 nm": 59, "633 nm": 63, "650 nm": 64}, "permittivity_at_633_nm": {"ε1": 0.34, "ε2": 37}, "dip_in_reflectance": {"wavelength_nm": 520, "reflectance_percent": 58}, "interband_ε2": {"0.5 eV": 70, "0.75 eV": 48, "1 eV": 28, "1.25 eV": 27, "1.5 eV": 34, "2 eV": 35, "3 eV": 31, "5 eV": 15}, "colour_CIELAB": {"L*": 82, "a*": 3, "b*": 1, "C*": 3}, "sunlight_absorbed_by_an_opaque_piece_percent": 37, "daylight_through_a_10_nm_film_percent": 13, "absorption_of_a_small_sphere_in_water_um2_per_um3": {"400 to 700 nm": 8.0, "700 to 1350 nm": 3.6}, "mean_interband_ε2_from_800_to_2500_nm": 38}, "structure": {"cell": {"a": 6.11}, "sites": [["V", "4a", 0, 0, 0], ["Mo", "4b", 0.5, 0.5, 0.5], ["Mo", "4c", 0.25, 0.25, 0.25], ["Cr", "4d", 0.75, 0.75, 0.75]], "relaxed_in": "r²SCAN", "starting_structure": "a calculated one from the Open Quantum Materials Database"}, "ground_state": {"method": "r²SCAN", "program": "dft", "energy_above_hull_meV_per_atom": 103, "magnetic_order": "ferrimagnetic"}, "notes_on_the_results": {"notes": ["The mean ε₁ first rises through zero at 1.14 eV, but with an ε₂ of 29 that is too damped to count as a plasmon. The lowest zero that is sharp, or has little loss, is the plasmon at 10.88 eV.", "Up to 8 eV, the mean ε₂ of the transitions between bands has a local peak of 46 at 1.8 eV. It is already over 1 at 0.3 eV, the lowest energy that is looked at, so no onset is given. A clear window, in which it stays under 1 just above the plasmon, is looked for only where the plasmon lies under 5 eV.", "Between 0.5 and 5 eV, a small sphere of it in water absorbs with its most prominent peak at 1.20 eV, where its cross-section for each volume is 4.2 μm² per μm³ and ε is 3.7 + 29i. By 5 eV that cross-section has risen further, to 29. The sphere's plasmon needs ε₁ near −3.5 and a small ε₂."]}, "run_times": {"this_property": ["r²SCAN single point with independent-particle optics (4 atoms, 16×16×16 k-mesh, 67 bands, k·p interpolation between the k-points, spin-polarised): 2.4 min on 4 vCPUs (Intel Xeon)."]}}